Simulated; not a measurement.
{"formula": "Sr4Pt3Au", "space_group": "Pmm2", "property": "optical response and colour of a metal", "method": {"name": "r²SCAN", "program": "dft", "known_error": "In our tests on 21 metals, its reflectance near 633 nm missed the measured one by 4 percentage points in the median, but by 19 to 28 in copper, TiN and AuAl₂, and in an earlier test by 38 in VN."}, "notes": ["The spectrum is that of independent particles, without local fields or spin–orbit coupling. The free electrons' damping isn't calculated, but taken as 0.1 eV. The transitions between bands are smeared by 0.1 eV, and their lifetimes, which would smooth peaks and dips, are left out.", "A reflectance is a flat surface's at normal incidence, and the colour is that of its mirror reflection in daylight. They and ε are means over polarisations. The film is free-standing and has that mean ε, and the sunlight is AM1.5G. The sphere is far smaller than the wavelength, and a value for a range is a mean over photon energy.", "The lowest plasmon is taken as the first energy at which ε₁ rises through zero with an ε₂ under 2, or under 5 if that zero is sharp. The strongest peak of energy loss can lie far higher."], "structure": {"cell": {"a": 4.228, "b": 4.538, "c": 11.275}, "sites": [["Sr", "1a", 0, 0, 0], ["Sr", "1b", 0, 0.5, 0.292], ["Sr", "1c", 0.5, 0, 0.506], ["Sr", "1d", 0.5, 0.5, 0.7746], ["Pt", "1a", 0, 0, 0.719], ["Pt", "1b", 0, 0.5, 0.5689], ["Pt", "1c", 0.5, 0, 0.2175], ["Au", "1d", 0.5, 0.5, 0.0691]], "relaxed_in": "r²SCAN", "starting_structure": "a calculated one from the Alexandria database"}, "values": {"unscreened_plasma_energy_of_free_electrons_eV": 3.34, "least_unscreened_plasma_energy_over_polarisations_eV": 2.42, "polarisation_of_plasmon_and_onset": "along b", "lowest_plasmon_eV": 6.89, "interband_onset_eV": null, "reflectance_percent": {"450 nm": 45, "550 nm": 42, "633 nm": 42, "650 nm": 42}, "permittivity_at_633_nm": {"ε1": 5.7, "ε2": 13}, "interband_ε2": {"0.5 eV": 10, "0.75 eV": 7.4, "1 eV": 12, "1.25 eV": 13, "1.5 eV": 12, "2 eV": 13, "3 eV": 10, "5 eV": 4.9}, "colour_CIELAB": {"L*": 71, "a*": 0, "b*": -3, "C*": 3}, "sunlight_absorbed_by_an_opaque_piece_percent": 56, "daylight_through_a_10_nm_film_percent": 32, "width_of_hyperbolic_range_eV": 0.0, "absorption_of_a_small_sphere_in_water_um2_per_um3": {"400 to 700 nm": 15, "700 to 1350 nm": 6.9}, "mean_interband_ε2_from_800_to_2500_nm": 11}, "ground_state": {"method": "r²SCAN", "program": "dft", "energy_above_hull_meV_per_atom": 12, "magnetic_order": "none"}, "notes_on_the_results": {"notes": ["The free electrons' plasma energy is 3.34 eV (3.4 along a, 4.0 along b and 2.4 along c). The plasmon is given for light polarised along b, where the crystal conducts best. That polarisation's ε₁ first rises through zero at 0.84 eV, but with an ε₂ of 16 that is too damped to count as a plasmon. The lowest zero that is sharp, or has little loss, is the plasmon at 6.89 eV. By axis, the lowest plasmons are: none under 8 eV (a zero at 0.89 eV is too damped) along a, 6.89 eV (a zero at 0.84 eV is too damped) along b and 7.57 eV (a zero at 0.66 eV is too damped) along c.", "Up to 8 eV, the mean ε₂ of the transitions between bands has a local peak of 14 at 2.4 eV. For light polarised along b, the ε₂ of the transitions between bands is already over 1 at 0.3 eV, the lowest energy that is looked at, so no onset is given. A clear window, in which it stays under 1 just above the plasmon, is looked for only where the plasmon lies under 5 eV.", "At 633 nm, by axis, ε is 8.3 + 8.8i along a, 0.27 + 18i along b and 8.5 + 13i along c. Depending on the polarisation, it reflects 34% along a, 51% along b and 41% along c, a contrast of 17 points.", "Between 0.5 and 5 eV, a small sphere of it in water absorbs with its most prominent peak at 0.80 eV, where its cross-section for each volume is 8.5 μm² per μm³ and ε is −3.5 + 5.2i for the polarisation that absorbs most. By 5 eV that cross-section has risen further, to 102. The sphere's plasmon needs ε₁ near −3.5 and a small ε₂.", "From 2.50 eV to 4.79 eV, ε₁ is negative for one polarisation and positive for another, and that is the widest of several such stretches. But to count as hyperbolic it has to be larger in size than ε₂ in both, and no such range is 0.05 eV wide. Within that stretch it comes nearest at 3.20 eV, where ε is 2.2 + 9.3i along a, −5.4 + 10i along b and 3.5 + 10i along c."]}, "run_times": {"this_property": ["r²SCAN single point with independent-particle optics (8 atoms, 288 k-points, 144-point k-mesh for the optics, 153 bands, k·p interpolation between the k-points): 2.7 min on 4 vCPUs (AMD EPYC)."]}}